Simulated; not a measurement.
{"formula": "Ba4SbPO", "space_group": "I4mm", "property": "lattice thermal conductivity", "of": {"temperature_K": 300}, "method": {"name": "the phonons' Boltzmann equation by relaxation times, with three-phonon and isotope scattering, and wave-like tunnelling between branches, on forces from r²SCAN+rVV10", "program": "The DFT code and phono3py 4.13, with our own scripts for the force constants", "known_error": "In our tests near 300 K, some in PBEsol, crystals that were too anharmonic for this method or had imaginary modes came out at 0.3 to 4 times the measured value."}, "notes": ["The crystal is taken as perfectly ordered, and any mixing of its elements on one kind of site, as in a solid solution, would usually lower the conductivity, and greatly if their masses differ widely.", "An element's sites are numbered in the order in which the structure lists them.", "Wavevectors q are in the reciprocal axes of the conventional cell.", "The values leave out spin–orbit coupling.", "The remaining notes are on the crystal's structure and ground state.", "Without spin–orbit coupling, a narrow gap in r²SCAN+rVV10 of a compound of Sb, Te, Hg or Tl can be too wide as well as too narrow.", "With spin–orbit coupling a gap in r²SCAN+rVV10 is usually too narrow, so it needn't be nearer the real one than the gap without."], "caution": "Some of these results are doubtful; see the notes after them.", "structure": {"cell": {"a": 5.131, "c": 18.069}, "sites": [["Ba", "2a", 0, 0, 0], ["Ba", "2a", 0, 0, 0.3591], ["Ba", "4b", 0, 0.5, 0.1623], ["Sb", "2a", 0, 0, 0.8057], ["P", "2a", 0, 0, 0.536], ["O", "2a", 0, 0, 0.1414]], "relaxed_in": "r²SCAN+rVV10", "starting_structure": "a calculated one from the Alexandria database"}, "values": {"conductivity_W_per_m_K": null}, "ground_state": {"method": "r²SCAN+rVV10", "program": "dft", "energy_above_hull_meV_per_atom": 2, "magnetic_order": "none"}, "notes_on_the_results": {"notes": ["The conductivity isn't settled, since the fitted force constants give imaginary phonons, among them one of 5i cm⁻¹ at q = (1/2, 1/2, 0) (in the Brillouin zone of I4mm), with 97% of its kinetic energy on Ba (58% on Ba1 and 29% on Ba3), which may be the fit's error or a real instability.", "With the imaginary modes simply left out, phono3py gives 0.52 W/(m K) at 300 K, as a mean over directions, with principal values from 0.38 to 0.59. That is by relaxation times and tunnelling, and without four-phonon scattering. It may be far off, and counts as no value. In our test in DFT, five real crystals with modes of up to 110i cm⁻¹ came out at 0.3 to 1.9 times their measured conductivities.", "Its harmonic spectrum, by frozen waves, leaves it unsettled whether any mode is imaginary. The lowest came out at 6i cm⁻¹ at q = (1/2, 1/2, 0)."]}, "run_times": {"this_property": ["Drawing of randomly displaced supercells: 1 s on 4 vCPUs (AMD EPYC).", "r²SCAN+rVV10 single point, 120 runs: from 6 s (28 atoms, 2×2×2 k-mesh) to 16 s (35 atoms, 12 k-points) on 16 vCPUs (AMD EPYC), summing to 21 min.", "r²SCAN+rVV10 single point, 32 runs (21 atoms, 12 k-points): 17 to 25 s each on 4 vCPUs (AMD EPYC), summing to 11 min.", "r²SCAN DFPT permittivity and Born charges with their ground state (7 atoms, 100 k-points, 600-point k-mesh for the density and further k-points of its own for the field's response): 70 s on 16 vCPUs (AMD EPYC).", "phono3py, harmonic phonons, after a fit of force constants to given forces (7 atoms, 1,350 q-points): 16 s on 16 vCPUs (AMD EPYC).", "phono3py, phonon Boltzmann transport by relaxation times with three-phonon scattering, after a fit of force constants to given forces (7 atoms, 1,350 q-points): 1.9 min on 16 vCPUs (AMD EPYC).", "Together these used 7.2 vCPU-hours."]}}